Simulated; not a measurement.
{"formula": "Ba2Mg2GeSi", "space_group": "P-6m2", "property": "band gap", "method": {"name": "HSE06, without phonons or spin–orbit coupling, but for the values that name the coupling", "program": "dft", "known_error": "In our tests on 27 semiconductors to which it gave under 1 eV, HSE06 missed the measured gap by 0.2 eV on average."}, "notes": ["The change that spin–orbit coupling makes to the gap is from HSE06 made self-consistent with it.", "In our tests on 16 gaps under 4 eV, HSE06 with the coupling was 0.2 eV narrower than measured on average, and it can be 1 eV narrower in an ionic crystal."], "values": {"band_gap_eV": 0.27, "gap_type": "indirect", "valence_top_at": "Γ", "conduction_bottom_at": "M", "least_direct_gap_eV": 0.35, "least_direct_gap_at": "Γ", "band_gap_with_spin_orbit_eV": 0.22, "least_direct_gap_with_spin_orbit_eV": 0.3}, "structure": {"cell": {"a": 4.712, "c": 9.593}, "sites": [["Ba", "2g", 0, 0, 0.2493], ["Mg", "1c", "1/3", "2/3", 0], ["Mg", "1f", "2/3", "1/3", 0.5], ["Ge", "1d", "1/3", "2/3", 0.5], ["Si", "1e", "2/3", "1/3", 0]], "relaxed_in": "r²SCAN", "starting_structure": "a calculated one from the Open Quantum Materials Database"}, "ground_state": {"method": "r²SCAN", "program": "dft", "energy_above_hull_meV_per_atom": 91, "band_gap_eV": 0.15, "magnetic_order": "none"}, "notes_on_the_results": {"notes": ["The remaining notes are on the crystal's structure and ground state.", "Another structure of this formula, one from OQMD in space group P4mm, lies 91 meV per atom below the crystal."]}, "run_times": {"this_property": ["HSE06 single point with band energies, 2 runs (6 atoms, 108 k-points): 20 s (bands at 2 k-points) and 24 s (bands at 3 k-points) on 16 vCPUs (AMD EPYC).", "r²SCAN+SOC single point with band energies (6 atoms, 81 k-points, with a search for the band edges over many further k-points): 12 s on 16 vCPUs (AMD EPYC).", "HSE06+SOC single point (6 atoms, 108 k-points): 83 s on 16 vCPUs (AMD EPYC).", "HSE06+SOC single point with band energies, 2 runs (6 atoms, 108 k-points, bands at 3 k-points): 2.6 to 2.9 min each on 16 vCPUs (AMD EPYC).", "Together these used 2.1 vCPU-hours."]}}